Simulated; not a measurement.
{"formula": "Mn5SiB2", "space_group": "I4/mcm", "property": "core-level shift in X-ray photoemission", "of": {"line": "B 1s", "reference": "ZrB₂, in space group 191"}, "method": {"name": "r²SCAN without spin–orbit coupling, with a core electron lifted to the Fermi level on one atom in a supercell of 64 atoms, and the valence electrons relaxed (ΔSCF). Our own script subtracts the reference crystal's result", "program": "VASP 6.6.1", "known_error": "Our only tests on magnets were ten lines of Fe, Co, Ni, NiO, Co₃Sn₂S₂, CuBi₂O₄ and VN (to which r²SCAN gives moments), of which divalent Cu's lay 1.5 eV below the measured one, and the others from 0.7 below to 0.4 above, while in ionic oxides without moments most lines were about 1 eV too high."}, "notes": ["The spins were started in the crystal's ferromagnetic order. The reference, ZrB₂, is calculated with no moments allowed, so any shift includes what the moments themselves do.", "A positive shift is a higher binding energy than the reference's. The initial-state part is from the level's depth in the ground state, and the screening part is positive where the hole is screened less well than in the reference. Satellites, vibrations and surfaces are left out.", "The level's depth is from the crystal's own cell, and the screening part from two runs of the supercell with the same settings, with the hole and without. There the hole's atom is a species of its own, and the others may have softer PAW files.", "The reference was calculated at its measured structure.", "The remaining notes are on the crystal's structure and ground state.", "r²SCAN can give a metal moments that are too large, or that the real one lacks, and can choose the wrong order."], "values": {"binding_energy_from_the_fermi_level_eV": 187.53, "binding_energy_shift_eV": -0.37, "initial_state_part_eV": -0.12, "screening_part_eV": -0.25, "counted_from": "the Fermi level", "reference_counted_from": "the Fermi level"}, "structure": {"cell": {"a": 5.584, "c": 10.397}, "sites": [["Mn", "4c", 0, 0, 0], ["Mn", "16l", 0.1698, 0.6698, 0.1364], ["Si", "4a", 0, 0, 0.25], ["B", "8h", 0.3816, 0.8816, 0]], "relaxed_in": "r²SCAN", "starting_structure": "a calculated one from the Materials Project"}, "ground_state": {"method": "r²SCAN", "program": "our DFT code", "energy_above_hull_meV_per_atom": 28, "magnetic_order": "ferromagnetic"}, "run_times": {"this_property": ["VASP, r²SCAN ground state with its core levels, 2 runs: 29 s (3 atoms, 8,379 k-points) and 9.6 min (16 atoms, 600 k-points, spin-polarised) on 16 vCPUs.", "VASP, r²SCAN ΔSCF core-level binding energy from a ground state and a core-hole run, 2 runs: 12 min (81 atoms, 48 k-points) and 43 min (64 atoms, 36 k-points, spin-polarised) on 16 vCPUs.", "Together these used 17 vCPU-hours.", "Its runs, timed or not, include those on its reference."]}}